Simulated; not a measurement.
{"formula": "FePS3", "space_group": "P-1", "property": "the optical frequencies, with the atoms that move in each", "method": {"name": "lattice dynamics at Γ, starting from the crystal as relaxed in revPBE", "program": "our DFT code", "run_in": "revPBE", "as_run": ["Our DFT code calculated the vibrations at Γ by perturbation theory in revPBE, for the relaxed crystal, in its magnetic order."], "in_general": "The harmonic frequencies at the zone centre of the primitive cell are calculated in the ground state's own method and magnetic order, for a metal or an insulator. They leave out the longitudinal shift, anharmonicity and the rest of the zone, so they can't show that a crystal is stable. Against 15 or more crystals' measurements, r²SCAN's and HSE06's highest frequency was typically 2 or 3% off, more if soft. Our DFT code gives the force constants, or VASP the forces on displaced atoms, from which our own scripts take them. The scripts impose the crystal's symmetry and the acoustic sum rule, and find the modes."}, "notes": ["Our DFT code calculated the vibrations at Γ by perturbation theory in revPBE, for the relaxed crystal, in its magnetic order."], "caution": "Some of these results are doubtful; see the notes after them.", "values": {"lowest_optical_vibration_at_Γ_in_cm⁻¹": 65, "highest_vibration_at_Γ_without_the_longitudinal_shift_in_cm⁻¹": 547}, "structure": {"cell": {"a": 5.966, "b": 5.987, "c": 9.202, "alpha": 77.3, "beta": 85.59, "gamma": 60.79}, "sites": [["Fe", "2i", 0.1338, 0.1302, 0.4996], ["P", "2i", 0.491, 0.4707, 0.6228], ["S", "2i", 0.1579, 0.4544, 0.67], ["S", "2i", 0.1756, 0.8818, 0.3108], ["S", "2i", 0.4928, 0.7871, 0.672]], "relaxed_in": "revPBE", "starting_structure": "a measured one from the Crystallography Open Database"}, "notes_on_the_results": {"notes": ["Optical vibrations at Γ in cm⁻¹, each with the element that has the largest share of its kinetic energy: 65 (67% S), 74 (56% Fe), 102 (67% S), 122 (65% S), 128 (44% S), 152 (78% Fe), 160 (53% S), 164 (45% Fe), 170 (57% S), 191 (97% S), 201 (92% S), 205 (69% S), 206 (66% S), 219 (60% S), 232 (79% S), 237 (86% S), 244 (88% S), 258 (82% S), 264 (82% S), 269 (71% S), 351 (84% S), 415 (74% S), 512 (67% P), 527 (59% P), 543 (62% P), 546 (77% P), 547 (60% P). In a polar crystal these are the transverse frequencies.", "Each element's frequency in cm⁻¹, if one of its atoms moved in every primitive cell, all in step, with the other atoms held, as a root mean square over sites and directions: Fe 153, P 422 and S 265. The root mean square of all the frequencies at Γ, with the three acoustic ones as zero, is 287 cm⁻¹."], "on_the_method": {"caveats": ["Its layers, chains or molecules are all but unbound in this functional, so its volume probably depends on where the relaxation stopped."]}}, "run_times": {"this_calculation": ["Our DFT code, revPBE DFPT Γ-point phonons with their ground state (20 atoms, 80 k-points, spin-polarised): 1.9 h on 16 vCPUs (Intel Xeon)."]}}